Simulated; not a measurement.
{"formula": "HoPO4", "space_group": "I4_1/amd", "property": "a first look at the phonon spectrum and its stability", "method": {"name": "harmonic phonons in a learned potential, starting from the crystal as relaxed in r²SCAN", "program": "the learned potential PET-OMat", "settings": {"potential": "PET-OMat"}, "run_in": "PET-OMat", "by_quantity": ["standard entropy: PET-OMat, harmonic, on a structure that the potential relaxed and DFT didn't, at 298 K", "heat capacity: PET-OMat, harmonic, at constant volume, on a structure that the potential relaxed and DFT didn't, at 298 K", "highest phonon at Γ without LO–TO splitting: PET-OMat, harmonic, on a structure that the potential relaxed and DFT didn't"], "in_general": "The potential, and not DFT, relaxes the crystal. Force constants come from moving each atom in a supercell. A potential has no electric fields or spins, so the LO–TO splitting is missing. In PET-MAD, 14 of 217 non-magnetic crystals known at room temperature have imaginary modes, and nine in ten of the stable ones' entropies lie within 8% of measured ones (CRC Handbook; Robie and Hemingway, 1995). The potential gives the forces, and no DFT is run. Our own scripts relax the crystal, and find the force constants and frequencies at the calculated wavevectors. phonopy interpolates, and the scripts sum over its modes.", "caveats": ["Our PAW files hold the 4f electrons of Ho in the core, as those of a trivalent ion, so its 4f moments and levels are left out unless a method treats that shell by name."]}, "notes": ["Dispersion: every mode's frequency in cm⁻¹ along three lines from Γ, in the reciprocal axes of the conventional cell, up to the wave that doubles the primitive cell. A point with * is interpolated."], "values": {"has_no_imaginary_phonon_by_a_learned_potential": true, "lowest_optical_phonon_at_Γ_(negative_if_imaginary)_by_a_learned_potential_in_cm⁻¹": 115, "highest_phonon_at_Γ_without_the_LO_shift_by_a_learned_potential_in_cm⁻¹": 1012, "lowest_phonon_among_the_waves_that_double_the_cell_(negative_if_imaginary)_by_a_learned_potential_in_cm⁻¹": 60, "most_imaginary_phonon_(negative_or_0_if_there_is_none)_by_a_learned_potential_in_cm⁻¹": 0, "top_of_the_phonon_spectrum_by_a_learned_potential_in_cm⁻¹": 1116, "mean_phonon_frequency_by_a_learned_potential_in_cm⁻¹": 457, "ratio_of_the_lowest_phonon_gap's_upper_edge_to_its_lower_(1_if_there_is_no_gap)_by_a_learned_potential": 1.09, "zero-point_energy_by_a_learned_potential_in_meV_per_atom": 85.0, "vibrational_entropy_at_298_K_by_a_learned_potential_in_J/(K·mol_of_atoms)": 17.3, "harmonic_heat_capacity_at_298_K_by_a_learned_potential_in_J/(K·mol_of_atoms)": 16.9}, "structure": {"origin_choice": 2, "cell": {"a": 6.862, "c": 5.993}, "sites": [["Ho", "4a", 0, 0.75, 0.125], ["P", "4b", 0, 0.25, 0.375], ["O", "16h", 0, 0.0746, 0.2146]], "relaxed_in": "r²SCAN", "starting_structure": "a measured one from the Crystallography Open Database"}, "notes_on_the_results": {"notes": ["Harmonic phonons in the learned potential PET-OMat, which learned PBE, from moving each atom in a supercell at least 11 Å across. The potential itself relaxed the crystal, to 12.09 Å³ per atom, and every value here is for that structure, which DFT didn't relax. The potential has no electric fields, so a polar insulator's LO–TO splitting is missing, and the top of its spectrum may be too low.", "Stability: no mode is imaginary at the wavevectors that were calculated, and the interpolation finds none between them, though it can miss a weak instability to a uniform strain.", "At Γ the optical modes are at 115, 125 (×2), 135, 173 (×2), 186 (×2), 224, 254, 277 (×2), 293, 313, 319 (×2), 397, 464, 493 (×2), 533, 548 (×2), 600, 625, 937, 944 (×2), 950, 971 (×2), 1012 and 1012 cm⁻¹. The whole spectrum's top is 1116 cm⁻¹.", "On the zone's boundary, where a wave doubles the cell, the lowest mode at each point is 60 cm⁻¹ at q = (0, 0, 1), 77 cm⁻¹ at q = (1/2, 0, 1/2) and 99 cm⁻¹ at q = (1/2, 1/2, 0). The softest has 77% of its kinetic energy on Ho and 15% on O, and moves the atoms mostly perpendicular to c. Ho moves furthest. Here q is in the reciprocal axes of the conventional cell.", "Branches, with each element's share of their kinetic energy: 12 from 0 to 232 cm⁻¹ (47% Ho, 44% O); 8 from 253 to 397 cm⁻¹ (84% O, 12% P); 6 from 459 to 552 cm⁻¹ (84% O, 16% P); 2 from 600 to 651 cm⁻¹ (73% O, 27% P); 8 from 929 to 1116 cm⁻¹ (69% O, 31% P). The widest gap between them spans 278 cm⁻¹. The lowest gap runs from 232 to 253 cm⁻¹, and the frequency of its upper edge is 1.09 times that of its lower edge.", "The mean frequency is 457 cm⁻¹. By element it is 138 for Ho, 624 for P and 495 for O. At 298 K the root-mean-square displacement along one axis, averaged over all directions, is 0.063 Å for Ho, 0.061 Å for P and 0.084 Å for O.", "The zero-point energy is 85.0 meV per atom, and the vibrational free energy, with it, is 61 meV per atom at 298 K, −16 at 600 K and −171 at 1000 K. At 298 K the entropy is 17.3 and the heat capacity at constant volume 16.9 J/(K·mol of atoms), which is 68% of 3R. These leave out anharmonicity, thermal expansion and any part of the electrons or spins.", "Along (ζ, 0, 0), ζ = 0: 0 (×3), 115, 125 (×2), 135, 173 (×2), 186 (×2), 224, 254, 277 (×2), 293, 313, 319 (×2), 397, 464, 493 (×2), 533, 548 (×2), 600, 625, 937, 944 (×2), 950, 970 (×2), 1012, 1012; ζ = 1/2*: 54, 87, 115, 128, 128, 130, 164, 172, 193, 195, 213, 218, 263, 263, 280, 290, 296, 308, 335, 373, 487, 494, 515, 520, 533, 550, 613, 623, 933, 933, 944, 983, 984, 991, 1032, 1036; ζ = 1: 60 (×2), 114 (×2), 140 (×2), 183 (×2), 205 (×2), 206 (×2), 271 (×2), 283 (×2), 299 (×2), 344 (×2), 491 (×2), 503 (×2), 552 (×2), 619 (×2), 936 (×2), 938 (×2), 988 (×2), 1057 (×2).", "Along (ζ, ζ, 0), ζ = 0: as above; ζ = 1/4*: 66, 70, 92, 114, 122, 142, 149, 181, 181, 185, 218, 220, 256, 273, 278, 286, 298, 315, 331, 384, 477, 504, 510, 524, 533, 547, 608, 624, 932, 933, 947, 966, 995, 1012, 1013, 1013; ζ = 1/2: 99 (×2), 115 (×2), 136 (×2), 176 (×2), 198 (×2), 213 (×2), 267 (×2), 292 (×2), 293 (×2), 355 (×2), 503 (×2), 518 (×2), 535 (×2), 618 (×2), 936 (×2), 956 (×2), 1014 (×2), 1035 (×2).", "Along (0, 0, ζ), ζ = 0: as above; ζ = 1/2*: 67 (×2), 106 (×2), 147, 150, 160 (×2), 171, 194 (×2), 232, 279 (×2), 280, 283, 324, 331 (×2), 374, 462, 498, 498 (×2), 541 (×2), 628, 651, 933, 943 (×2), 946, 968 (×2), 996, 1108; ζ = 1: 60 (×2), 114 (×2), 140 (×2), 183 (×2), 205 (×2), 206 (×2), 271 (×2), 283 (×2), 299 (×2), 344 (×2), 491 (×2), 503 (×2), 552 (×2), 619 (×2), 936 (×2), 938 (×2), 988 (×2), 1057 (×2)."]}, "run_times": {"this_calculation": ["The learned potential PET-OMat, relaxation, and finite-displacement phonons in a supercell (96 atoms, 72 displacements): 34 s on 4 vCPUs (AMD EPYC).", "phonopy, phonon spectrum and thermal properties from given force constants (12 atoms): 2 s on 4 vCPUs (AMD EPYC).", "phonopy, phonon dispersion from given force constants (12 atoms): 2 s on 4 vCPUs (AMD EPYC).", "Together these used 2.5 vCPU-minutes."]}}